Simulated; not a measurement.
{"formula": "K2MnP2S7", "space_group": "P-1", "property": "electric field gradients and quadrupole couplings", "method": {"name": "r²SCAN+rVV10", "program": "dft", "known_error": "In our tests on 74 crystals, none a known magnet or with a U, 83 quadrupole couplings lay typically 10% from the measured ones, but small ones can be far off, and in four salts with nearly degenerate d orbitals Fe's Mössbauer splittings were mostly 1.6 to 3 times too large."}, "notes": ["The gradients are for atoms at rest. Vzz is the tensor's principal value of largest size. A coupling is the size of eQVzz/h, for the isotope's tabulated quadrupole moment Q (Stone, IAEA, INDC(NDS)-0833, 2021). A site's number counts its element's sites in the structure's order.", "The gradients are those of the magnetic state, whose order, uneven filling of the orbitals or slight distortion can give a site a gradient or an asymmetry that the structure's symmetry forbids. Where it makes a site's atoms differ, the largest is given. An NQR line leaves out the hyperfine field of that order, which would split it.", "The remaining notes are on the crystal's structure and ground state.", "Without a U, the gap in r²SCAN+rVV10 of a compound with moments on an open d shell can be several times too narrow.", "r²SCAN+rVV10 can choose the wrong magnetic order, or give one to a crystal that really has none."], "caution": "Some of these results are doubtful; see the notes after them.", "values": {"sites": {"K1": {"Vzz_1e21_V_per_m2": 0.68, "asymmetry": 0.24, "isotope": "39K", "quadrupole_coupling_size_MHz": 0.989, "highest_NQR_line_MHz": 0.499}, "K2": {"Vzz_1e21_V_per_m2": 0.45, "asymmetry": 0.18, "isotope": "39K", "quadrupole_coupling_size_MHz": 0.659, "highest_NQR_line_MHz": 0.331}, "Mn": {"Vzz_1e21_V_per_m2": 1.16, "asymmetry": 0.96, "Vzz_axis": "towards a neighbouring S", "isotope": "55Mn", "quadrupole_coupling_size_MHz": 9.28, "highest_NQR_line_MHz": 2.47}, "P1": {"Vzz_1e21_V_per_m2": -2.58, "asymmetry": 0.41}, "P2": {"Vzz_1e21_V_per_m2": -2.13, "asymmetry": 1.0}, "S1": {"Vzz_1e21_V_per_m2": 17.9, "asymmetry": 0.16, "isotope": "33S", "quadrupole_coupling_size_MHz": 30.1, "highest_NQR_line_MHz": 15.1}, "S2": {"Vzz_1e21_V_per_m2": 18.8, "asymmetry": 0.18, "isotope": "33S", "quadrupole_coupling_size_MHz": 31.6, "highest_NQR_line_MHz": 15.9}, "S3": {"Vzz_1e21_V_per_m2": 14.8, "asymmetry": 0.96, "isotope": "33S", "quadrupole_coupling_size_MHz": 24.8, "highest_NQR_line_MHz": 14.2}, "S4": {"Vzz_1e21_V_per_m2": 16.4, "asymmetry": 0.69, "isotope": "33S", "quadrupole_coupling_size_MHz": 27.5, "highest_NQR_line_MHz": 14.8}, "S5": {"Vzz_1e21_V_per_m2": 13.7, "asymmetry": 0.63, "isotope": "33S", "quadrupole_coupling_size_MHz": 23.1, "highest_NQR_line_MHz": 12.3}, "S6": {"Vzz_1e21_V_per_m2": 17.5, "asymmetry": 0.48, "isotope": "33S", "quadrupole_coupling_size_MHz": 29.4, "highest_NQR_line_MHz": 15.2}, "S7": {"Vzz_1e21_V_per_m2": 15.9, "asymmetry": 0.92, "isotope": "33S", "quadrupole_coupling_size_MHz": 26.7, "highest_NQR_line_MHz": 15.1}}}, "structure": {"cell": {"a": 8.384, "b": 8.765, "c": 8.853, "alpha": 72.6, "beta": 73.62, "gamma": 74.24}, "sites": [["K", "2i", 0.1579, 0.0498, 0.1161], ["K", "2i", 0.1626, 0.619, 0.5374], ["Mn", "2i", 0.4911, 0.325, 0.1974], ["P", "2i", 0.1881, 0.6053, 0.1097], ["P", "2i", 0.4419, 0.9427, 0.4361], ["S", "2i", -0.0213, 0.7323, 0.2231], ["S", "2i", 0.1901, 0.9977, 0.4944], ["S", "2i", 0.2033, 0.3582, 0.2023], ["S", "2i", 0.2137, 0.6791, 0.8625], ["S", "2i", 0.4152, 0.6221, 0.1491], ["S", "2i", 0.4603, 0.2996, 0.497], ["S", "2i", 0.4608, 0.9582, 0.8044]], "relaxed_in": "r²SCAN+rVV10", "starting_structure": "a guess, made by putting other elements into another crystal's structure, and relaxing or resizing it with learned potentials"}, "ground_state": {"method": "r²SCAN+rVV10", "program": "dft", "energy_above_hull_meV_per_atom": 0, "magnetic_order": "antiferromagnetic"}, "notes_on_the_results": {"notes": ["By Löwdin's projections, Mn's d orbitals hold 5.33 electrons, and dxy + dx²−y² − (dxz + dyz)/2 − dz² is +0.08, with z along the axis of Vzz. These counts move charge from anions to cations, so they compare only between sites with like neighbours, and to about 0.03 electron. A positive imbalance makes Vzz more positive, but uneven p orbitals, which aren't counted, often outweigh it.", "Where the asymmetry is near 1, Vzz's sign and axis say little."]}, "run_times": {"this_property": ["r²SCAN+rVV10 single point with electric field gradients (48 atoms, 40 k-points, spin-polarised): 1.9 min on 16 vCPUs (AMD EPYC).", "r²SCAN+rVV10 single point (48 atoms, 40 k-points, spin-polarised): 2.0 min on 16 vCPUs (AMD EPYC).", "Together these used 62 vCPU-minutes."]}}